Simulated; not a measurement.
{"material": "amorphous SiO₂/largely crystalline HfO₂ with an oxide layer of 75% Rb and 25% Y", "family": "dipole layers between amorphous silica and largely crystalline hafnia", "design": {"dopant": "Rb", "codopant": "Y", "share": 25}, "added_cations_1e14_per_cm2": {"Rb": 5.44, "Y": 1.81}, "method": "Learned potentials made this structure. NEP89 quenched the two films, and PET-MAD relaxed them, and then, with every mass set to 25 u, melted the middle of the stack at 5000 K, held it at 3200 K for 4.5 ps, cooled it to 1400 K in 9 ps and then to 100 K, and relaxed it. r²SCAN at 500 eV (PAW, Γ point, dipole correction) then relaxed it for up to 12 steps, towards 0.12 eV/Å. Atoms tagged 0 stayed where the potentials put them, and those tagged 2 moved as one body. The undoped stacks' and crystalline oxides' values were calculated beforehand in the DFT code, with the same PAW files. A threshold shift is the vacuum step of a blank, which is the same stack with a layer of HfO₂, less this stack's.", "check_against_measurements": "This method missed its check: for six elements, differences between mean shifts were 0.32 V off, where 0.25 was allowed and predicting no change gives 0.44. That supports a large change's direction, and not its size. The other quantities are unchecked. No measured shift was compared for Rb. Measured with Y alone, in other stacks: −0.14 V for 0.1 nm of its oxide, and −0.22 V for 0.7 nm (Zheng et al., IEEE Transactions on Electron Devices, 2022).", "limits": "There is no silicon channel, gate metal or fixed charge, and the layer was put at the interface by hand. The potentials have no explicit long-range electrostatics. PET-MAD's energies favour large dipoles more than r²SCAN's do, so it probably exaggerates differences between layers. The slab's free faces can set its gap. The melt's height is fixed by an assumed volume for each oxide, which the added thickness mostly repeats.", "note": "This is one small glass. Its step scatters from glass to glass by 0.6 to 1.2 V, depending on the layer, so only the mean of many is a prediction. A state's shares are as the DFT code divides it among the atoms, and another division would give other shares.", "zero_of_the_shifts": "The blank only adds HfO₂ to HfO₂, which should shift nothing, yet its vacuum step lies 0.26 ± 0.05 V from that of the stack with no layer, for an unknown cause. So the zero of these shifts is unsure by about that much, and those from the blank were mostly more negative than the measured ones.", "threshold_shift_of_all_cells_V": {"mean": -1.668, "standard_error": 0.107, "cells": 122, "mean_from_the_stack_with_no_layer": -1.406}, "r2SCAN": {"vacuum_step_hafnia_less_silica_eV": -0.728, "slab_gap_eV": 3.939, "highest_filled_state_shares": {"O": 0.93, "Si": 0.05, "Hf": 0.0, "Rb": 0.02, "Y": 0.0}, "lowest_empty_state_shares": {"O": 0.56, "Si": 0.04, "Hf": 0.13, "Rb": 0.19, "Y": 0.08}, "threshold_shift_V": -0.898, "largest_force_left_eV_per_angstrom": 0.135, "dopants": {"Rb": {"effective_coordination_number": 4.93, "oxygen_bond_angstrom": 2.859, "share_of_its_oxygens_on_Si": 0.62, "share_of_its_oxygens_on_Hf": 0.38}, "Y": {"effective_coordination_number": 4.68, "oxygen_bond_angstrom": 2.21, "share_of_its_oxygens_on_Si": 0.1, "share_of_its_oxygens_on_Hf": 0.9}}, "Si_O_Si_bridges": 47, "oxygens_on_one_Si": 3, "O_O_bonds": 0}, "structure_from_the_learned_potentials": {"cell_angstrom": [10.5, 10.5, 30.0], "elements": "O Si O O O O O O O O O O O Si Si Si O O Si Si O O O O Si Si O Si Si O Si O Si O O O O Si O Si Si O O O Si O O O O O Si O O O O O O O Si O Si O Si O O Si Si Si Si O O O O Hf O O O Hf O O O Hf O O Hf O O Hf Hf O O Hf O O O O Hf O O O O Hf Hf O Hf O Hf Hf O Hf O O O Hf O O Hf O O Hf O O O Hf Hf O Hf O O O O Hf Hf O O Hf O O O O O Hf O O Rb O Rb Rb O Y O Rb Rb O O O Y Rb", "tags": "10011000111011110011001000001110011011000111110101101001111000011100110012112122211122112221111112212122222121121222112122112111221221122111222111111111111111", "positions_angstrom": [[6.588, 0.279, 13.385], [8.002, 7.991, 6.381], [7.133, 3.147, 7.752], [8.172, 6.266, 9.618], [1.408, 6.46, 10.878], [8.863, 3.274, 5.844], [6.727, 7.056, 5.994], [1.797, 2.548, 8.831], [7.852, 8.01, 12.883], [3.351, 6.956, 15.509], [4.591, 6.658, 13.198], [3.029, 1.208, 6.917], [9.462, 10.175, 12.419], [5.525, 0.495, 12.279], [9.736, 3.609, 11.926], [3.183, 7.103, 13.934], [7.755, 9.486, 5.719], [6.931, 1.698, 5.495], [5.073, 5.723, 11.935], [2.751, 10.013, 12.56], [6.109, 5.636, 8.127], [7.339, 0.576, 7.855], [10.453, 3.577, 10.472], [2.779, 5.827, 8.732], [5.842, 5.8, 6.54], [6.678, 1.872, 8.622], [9.803, 2.257, 8.3], [6.895, 0.259, 6.297], [4.055, 9.385, 10.071], [1.912, 6.167, 13.46], [0.733, 6.356, 12.344], [10.271, 7.116, 8.512], [10.006, 3.238, 6.981], [1.413, 0.343, 12.944], [5.817, 4.416, 12.497], [5.298, 10.439, 6.299], [6.351, 4.187, 10.075], [6.68, 3.13, 11.266], [10.113, 4.796, 7.427], [2.876, 5.554, 7.133], [8.895, 7.682, 9.17], [7.246, 1.958, 10.129], [8.13, 3.535, 12.006], [5.308, 9.978, 10.947], [9.072, 8.594, 12.124], [10.269, 2.294, 12.747], [8.03, 8.326, 7.965], [3.689, 5.357, 11.133], [1.516, 6.285, 6.548], [2.762, 9.965, 10.926], [0.057, 0.788, 12.144], [4.183, 9.732, 8.464], [5.522, 2.089, 11.83], [0.881, 2.665, 6.332], [4.234, 6.1, 6.409], [9.098, 8.586, 10.465], [2.848, 8.615, 13.373], [3.708, 7.802, 10.137], [2.879, 6.422, 10.196], [3.01, 3.944, 6.939], [10.464, 6.344, 7.088], [6.355, 4.455, 5.725], [4.367, 0.51, 7.502], [10.415, 7.7, 12.61], [0.354, 1.032, 10.541], [6.67, 5.697, 9.631], [2.219, 2.569, 7.251], [7.271, 3.165, 6.139], [0.324, 2.301, 9.53], [5.952, 6.55, 10.836], [9.401, 7.14, 6.082], [5.075, 1.674, 8.405], [0.568, 9.961, 20.766], [9.199, 10.12, 24.077], [7.639, 10.025, 20.406], [2.269, 9.766, 18.792], [5.699, 8.657, 22.684], [9.131, 5.881, 20.262], [2.199, 0.88, 22.497], [2.2, 3.405, 22.686], [7.45, 0.914, 24.453], [7.738, 8.834, 18.768], [0.217, 2.512, 17.04], [9.354, 7.387, 18.761], [7.448, 7.538, 22.974], [3.947, 6.164, 24.445], [1.788, 4.758, 18.463], [4.119, 3.137, 18.989], [2.2, 10.122, 24.078], [3.95, 8.972, 24.505], [9.197, 0.874, 22.494], [5.776, 0.558, 20.395], [7.4, 2.02, 20.843], [9.173, 4.52, 18.71], [2.298, 2.079, 18.906], [7.324, 7.277, 20.491], [7.449, 3.277, 19.047], [3.949, 0.914, 24.449], [2.199, 8.655, 22.686], [5.025, 6.94, 18.515], [5.7, 6.131, 22.492], [2.047, 5.798, 20.34], [3.949, 2.289, 22.978], [9.199, 3.4, 22.689], [5.699, 4.873, 24.074], [7.446, 3.724, 24.504], [3.948, 7.54, 22.975], [0.458, 3.227, 18.943], [7.448, 8.972, 24.5], [3.935, 8.546, 19.324], [3.99, 2.009, 20.856], [0.45, 3.721, 24.504], [7.459, 4.765, 20.598], [5.7, 10.123, 24.077], [9.201, 8.651, 22.686], [0.446, 6.162, 24.454], [9.347, 0.641, 20.471], [3.97, 7.271, 20.876], [9.202, 6.124, 22.493], [2.286, 0.705, 20.404], [2.193, 6.128, 22.495], [3.95, 3.723, 24.503], [0.375, 4.727, 20.589], [0.572, 8.589, 19.294], [0.449, 7.535, 22.979], [9.62, 9.945, 18.709], [5.711, 5.9, 20.262], [2.218, 7.248, 18.802], [0.45, 8.971, 24.505], [7.448, 6.165, 24.445], [5.679, 1.841, 18.858], [2.199, 4.872, 24.077], [7.448, 2.287, 22.979], [0.471, 7.276, 20.831], [3.811, 4.764, 20.249], [0.45, 2.286, 22.978], [5.699, 3.406, 22.683], [3.97, 10.013, 20.731], [5.794, 4.457, 18.781], [0.514, 2.018, 20.788], [5.702, 0.88, 22.496], [9.199, 4.872, 24.077], [0.447, 0.912, 24.449], [9.159, 1.975, 19.029], [5.739, 2.517, 15.111], [7.603, 2.748, 17.055], [2.944, 2.794, 11.479], [6.235, 8.755, 14.968], [10.265, 5.019, 12.582], [8.951, 1.169, 17.027], [3.993, 0.444, 13.02], [2.432, 1.181, 16.315], [10.393, 5.27, 16.324], [3.879, 3.658, 17.053], [7.727, 9.717, 17.025], [5.694, 9.476, 18.938], [3.538, 5.757, 17.353], [7.744, 5.674, 13.936]]}, "structure_after_r2SCAN": {"cell_angstrom": [10.5, 10.5, 30.0], "elements": "O Si O O O O O O O O O O O Si Si Si O O Si Si O O O O Si Si O Si Si O Si O Si O O O O Si O Si Si O O O Si O O O O O Si O O O O O O O Si O Si O Si O O Si Si Si Si O O O O Hf O O O Hf O O O Hf O O Hf O O Hf Hf O O Hf O O O O Hf O O O O Hf Hf O Hf O Hf Hf O Hf O O O Hf O O Hf O O Hf O O O Hf Hf O Hf O O O O Hf Hf O O Hf O O O O O Hf O O Rb O Rb Rb O Y O Rb Rb O O O Y Rb", "tags": "10011000111011110011001000001110011011000111110101101001111000011100110012112122211122112221111112212122222121121222112122112111221221122111222111111111111111", "positions_angstrom": [[6.615, 0.249, 13.261], [8.002, 7.991, 6.381], [7.133, 3.147, 7.752], [8.195, 6.252, 9.589], [1.381, 6.385, 10.83], [8.863, 3.274, 5.844], [6.727, 7.056, 5.994], [1.797, 2.548, 8.831], [7.961, 7.821, 12.953], [3.358, 7.566, 15.238], [4.675, 6.704, 13.155], [3.029, 1.208, 6.917], [9.462, 10.111, 12.463], [5.503, 0.517, 12.222], [9.729, 3.613, 11.944], [3.237, 7.276, 13.693], [7.755, 9.486, 5.719], [6.931, 1.698, 5.495], [5.13, 5.764, 11.894], [2.732, 10.123, 12.385], [6.109, 5.636, 8.127], [7.339, 0.576, 7.855], [10.481, 3.556, 10.503], [2.779, 5.827, 8.732], [5.842, 5.8, 6.54], [6.678, 1.872, 8.622], [9.803, 2.257, 8.3], [6.895, 0.259, 6.297], [4.019, 9.431, 10.047], [2.012, 6.205, 13.389], [0.77, 6.326, 12.321], [10.271, 7.116, 8.512], [10.006, 3.238, 6.981], [1.403, 0.398, 12.871], [5.846, 4.434, 12.43], [5.298, 10.439, 6.299], [6.379, 4.195, 10.044], [6.657, 3.17, 11.276], [10.113, 4.796, 7.427], [2.876, 5.554, 7.133], [8.895, 7.682, 9.17], [7.233, 1.969, 10.129], [8.132, 3.545, 11.994], [5.284, 9.964, 10.928], [9.105, 8.514, 12.152], [10.2, 2.262, 12.77], [8.03, 8.326, 7.965], [3.723, 5.418, 11.12], [1.516, 6.285, 6.548], [2.756, 10.214, 10.754], [-0.005, 0.769, 12.126], [4.183, 9.732, 8.464], [5.491, 2.109, 11.787], [0.881, 2.665, 6.332], [4.234, 6.1, 6.409], [9.086, 8.552, 10.491], [2.814, 8.602, 12.863], [3.605, 7.871, 10.16], [2.867, 6.442, 10.188], [3.01, 3.944, 6.939], [10.464, 6.344, 7.088], [6.355, 4.455, 5.725], [4.367, 0.51, 7.502], [10.5, 7.695, 12.598], [0.256, 1.013, 10.523], [6.693, 5.7, 9.613], [2.219, 2.569, 7.251], [7.271, 3.165, 6.139], [0.321, 2.296, 9.532], [5.962, 6.596, 10.766], [9.401, 7.14, 6.082], [5.075, 1.674, 8.405], [1.405, 10.847, 20.173], [10.04, 11.021, 23.48], [8.483, 10.924, 19.816], [3.098, 10.678, 18.182], [6.54, 9.558, 22.087], [9.94, 6.773, 19.678], [3.04, 1.78, 21.9], [3.041, 4.306, 22.088], [8.291, 1.815, 23.856], [8.578, 9.74, 18.189], [1.049, 3.376, 16.469], [10.187, 8.292, 18.163], [8.289, 8.439, 22.376], [4.789, 7.065, 23.848], [2.468, 5.695, 17.882], [4.988, 3.99, 18.416], [3.041, 11.023, 23.481], [4.792, 9.873, 23.908], [10.038, 1.775, 21.897], [6.613, 1.436, 19.815], [8.228, 2.916, 20.243], [9.972, 5.423, 18.117], [3.129, 3.0, 18.333], [8.134, 8.184, 19.838], [8.296, 4.162, 18.462], [4.791, 1.815, 23.852], [3.041, 9.556, 22.089], [5.838, 7.848, 17.874], [6.541, 7.032, 21.895], [2.798, 6.679, 19.791], [4.79, 3.19, 22.381], [10.04, 4.301, 22.092], [6.54, 5.774, 23.477], [8.287, 4.625, 23.907], [4.789, 8.441, 22.378], [1.264, 4.114, 18.326], [8.289, 9.873, 23.903], [4.76, 9.439, 18.745], [4.846, 2.905, 20.257], [1.292, 4.622, 23.907], [8.278, 5.668, 20.016], [6.541, 11.024, 23.48], [10.042, 9.552, 22.089], [1.288, 7.063, 23.857], [10.193, 1.538, 19.882], [4.873, 8.176, 20.288], [10.044, 7.025, 21.896], [3.114, 1.607, 19.806], [3.035, 7.029, 21.898], [4.791, 4.624, 23.906], [1.152, 5.599, 20.046], [1.411, 9.494, 18.704], [1.29, 8.436, 22.382], [10.46, 10.851, 18.094], [6.53, 6.812, 19.644], [3.05, 8.147, 18.305], [1.291, 9.872, 23.908], [8.29, 7.066, 23.848], [6.531, 2.684, 18.242], [3.04, 5.773, 23.48], [8.289, 3.188, 22.382], [1.272, 8.17, 20.238], [4.592, 5.708, 19.526], [1.291, 3.187, 22.381], [6.54, 4.307, 22.086], [4.794, 10.913, 20.134], [6.64, 5.34, 18.179], [1.342, 2.904, 20.187], [6.543, 1.781, 21.899], [10.04, 5.772, 23.48], [1.288, 1.813, 23.852], [9.979, 2.864, 18.436], [6.514, 1.93, 15.482], [8.445, 3.59, 16.461], [2.931, 2.906, 11.572], [6.699, 8.879, 14.982], [10.316, 4.996, 12.605], [9.842, 2.027, 16.436], [3.974, 0.475, 12.969], [3.169, 2.142, 15.709], [10.944, 6.596, 15.858], [4.683, 4.472, 16.513], [8.492, 10.624, 16.435], [6.524, 10.376, 18.348], [4.233, 6.543, 16.912], [7.593, 5.373, 14.393]]}, "run_times": ["melt and quench of 2 cells with the learned potential PET-MAD, 64 runs (158 atoms): 3,027 to 5,849 s each on 4 vCPUs (AMD EPYC).", "r²SCAN relaxation, 123 runs (158 atoms): 144 to 1,060 s each on 16 vCPUs (AMD EPYC, Intel Xeon).", "HSE06 single point, 4 runs (158 atoms): 428 to 952 s each on 16 vCPUs (AMD EPYC, Intel Xeon)."]}